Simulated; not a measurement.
{"formula": "Mg(ClO4)2·4H2O", "space_group": "C2/m", "property": "refractive index and optical absorption", "method": {"name": "r²SCAN+rVV10 by independent particles, moved to HSE06's gap, without excitons, local fields, phonons or spin–orbit coupling", "program": "dft", "known_error": "In our tests on three crystals of molecules or rare-gas atoms the refractive index was 6 to 9% too high, partly because their relaxed cells are denser than the measured ones."}, "notes": ["The onsets rest on HSE06's gap, which is too narrow in such crystals, and leave out excitons, which lower a real edge and so take back much of that error, or reverse it. In our two tests, that gap lay 0.3 and 0.4 eV above the measured edge of absorption.", "The remaining notes are on the crystal's structure and ground state.", "In a crystal of molecules, the gap in r²SCAN+rVV10 was typically 35 to 45% narrower than by G₀W₀ in our tests."], "values": {"refractive_index_at_long_wavelengths": 1.51, "electronic_permittivity": 2.28, "refractive_index_at_589_nm": 1.52, "refractive_index_at_589_nm_by_polarisation": {"at 11° from a": 1.5, "at 11° from c": 1.52, "along b": 1.54}, "birefringence_at_long_wavelengths": 0.037, "birefringence_at_589_nm": 0.038, "abbe_number": 81, "onset_of_direct_absorption_at_1_per_μm_eV": 8.41, "onset_above_band_gap_eV": 0.77, "onset_of_direct_absorption_at_10_per_μm_eV": 9.49, "direct_absorption_at_589_nm_per_μm": 0, "efficiency_of_an_ideal_solar_cell_0.5_μm_thick_by_direct_absorption_percent": 0.0}, "structure": {"cell": {"a": 10.872, "b": 7.788, "c": 6.059, "beta": 112.23}, "sites": [["Mg", "2a", 0, 0, 0], ["H", "8j", 0.0483, 0.3303, 0.1342], ["H", "8j", 0.1513, 0.1, 0.7568], ["Cl", "4i", 0.3013, 0, 0.4049], ["O", "4g", 0, 0.2567, 0], ["O", "4i", 0.1268, 0, 0.8252], ["O", "4i", 0.1568, 0, 0.3382], ["O", "4i", 0.3588, 0, 0.6654], ["O", "8j", 0.1587, 0.3483, 0.6836]], "relaxed_in": "r²SCAN+rVV10", "starting_structure": "a measured one from the Crystallography Open Database"}, "ground_state": {"method": "r²SCAN+rVV10", "program": "dft", "energy_above_hull_meV_per_atom": 36, "magnetic_order": "none"}, "notes_on_the_results": {"notes": ["Every transition is moved up by 1.37 eV, which makes the least direct gap 7.64 eV, as in HSE06. That is also its band gap.", "The transition across r²SCAN+rVV10's least direct gap, at Γ, is forbidden or nearly so: its Kane energy 2|p|²/m is under 0.01 eV. The first transition at that point whose mean Kane energy is 1 eV or more lies 0.70 eV higher.", "Direct absorption that is under 1 per μm, but can still matter in a thick piece, begins at the least direct gap of 7.64 eV.", "Some polarisation reaches 1 per μm at 8.35 eV, and at 8.69 eV all of them do, a spread of 0.34 eV. The first polarisation lies perpendicular to the bc plane and the last along b, 90° apart.", "Up to 15 eV, the mean ε₂, smoothed by 0.1 eV, has peaks of 4.4 at 10.2 eV and 3.6 at 12.8 eV.", "The remaining notes are on the crystal's structure and ground state.", "Its volume ends 6% smaller than in the measured structure from which it began. The calculation leaves out thermal and zero-point expansion."]}, "run_times": {"this_property": ["HSE06 single point with band energies (23 atoms, 3×3×3 k-mesh, bands at 6 k-points): 21 s on 16 vCPUs (AMD EPYC).", "r²SCAN+rVV10 single point with independent-particle optics (23 atoms, 75 k-points, 113 bands, k·p interpolation between the k-points): 20 s on 16 vCPUs (AMD EPYC).", "r²SCAN+rVV10 single point with independent-particle optics (23 atoms, 75 k-points, 1 k-point for the optics, 42 empty bands): 10 s on 16 vCPUs (AMD EPYC).", "Together these used 14 vCPU-minutes."]}}